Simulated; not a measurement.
{"formula": "FeP2", "space_group": "Pnnm", "property": "Raman spectrum", "method": {"name": "harmonic modes at Γ, from force constants, Born charges and Raman tensors by perturbation theory in r²SCAN, with Placzek's formula for a powder's areas at 532 nm and 300 K, off resonance", "program": "The DFT code, with our own scripts for the modes, their symmetries and their areas", "known_error": "In our tests on 40 insulators, half of 110 measured Raman lines were met within 1.4%, and nine in ten within 7%; the line of largest area was the one that is measured strongest in 8 of 10 crystals (whose spectra we took from memory), and no efficiency was set against a measured one."}, "notes": ["Strongest means of largest area. Widths aren't calculated, and a narrow line may stand taller.", "Only a few kinds of bond are examined in naming a mode's motion, so it may also stretch others."], "caution": "Some of these results are doubtful; see the notes after them.", "structure": {"cell": {"a": 4.928, "b": 5.633, "c": 2.718}, "sites": [["Fe", "2a", 0, 0, 0], ["P", "4g", 0.1713, 0.3692, 0]], "relaxed_in": "r²SCAN", "starting_structure": "a calculated one from the Materials Project"}, "values": {"lines_allowed_by_symmetry": 6, "strongest_line_cm-1": 444, "strongest_line_percent_of_area": 73, "strongest_line_efficiency_1e-9_per_cm_per_sr": 3400, "total_efficiency_1e-9_per_cm_per_sr": 4600, "lines": [{"frequency_cm-1": 269, "symmetry": "B2g", "area_percent_of_strongest": 13, "kinetic_energy_and_motion": "P 100%"}, {"frequency_cm-1": 277, "symmetry": "B3g", "area_percent_of_strongest": 6, "kinetic_energy_and_motion": "P 100%"}, {"frequency_cm-1": 412, "symmetry": "Ag", "area_percent_of_strongest": 15, "kinetic_energy_and_motion": "P 100%; stretches Fe–P"}, {"frequency_cm-1": 444, "symmetry": "Ag", "area_percent_of_strongest": 100, "kinetic_energy_and_motion": "P 100%; stretches P–P"}, {"frequency_cm-1": 488, "symmetry": "B1g", "area_percent_of_strongest": 4, "kinetic_energy_and_motion": "P 100%; stretches Fe–P"}, {"frequency_cm-1": 497, "symmetry": "B1g", "area_percent_of_strongest": "<1", "kinetic_energy_and_motion": "P 100%; stretches P–P"}], "optical_modes_by_where_symmetry_allows_them": {"Raman": "2Ag + 2B1g + B2g + B3g", "infrared": "B1u + 3B2u + 3B3u", "neither Raman nor infrared": "2Au"}, "mean_electronic_permittivity": 18.36}, "ground_state": {"method": "r²SCAN", "program": "dft", "energy_above_hull_meV_per_atom": 0, "magnetic_order": "none"}, "notes_on_the_results": {"notes": ["In the vibration at 444 cm⁻¹, with the largest move of an atom taken as 0.1 Å, the first-order changes of length include +0.01 to +0.05 Å for Fe–P (2.24 Å long) and −0.19 Å for P–P (2.24 Å long).", "With a least direct gap of only 0.90 eV in r²SCAN, the Raman strengths are rough, and in our test a gap of 1.2 eV gave ZnO the wrong strongest line. They grow fast as a gap narrows, so any error in the gap shows in them, and a laser of 2.33 eV that is near the real gap, or above it, gives other strengths, by resonance.", "A separate calculation of its harmonic spectrum, by frozen waves, found no imaginary mode at its own wavevectors.", "The remaining notes are on the crystal's structure and ground state.", "At its size, the gap in r²SCAN is typically 20 to 40% too narrow, by our tests, and can be under half the real one."]}, "run_times": {"this_property": ["r²SCAN DFPT Γ-point phonons, permittivity and Born charges with their ground state (6 atoms, 320 k-points, further k-points of its own for the field's response): 24 s on 16 vCPUs (AMD EPYC).", "r²SCAN DFPT Raman tensors and χ⁽²⁾ with their ground state (6 atoms, 180 k-points, 784-point k-mesh for the density and further k-points of its own for the field's response): 52 s on 16 vCPUs (AMD EPYC).", "Together these used 20 vCPU-minutes."]}}